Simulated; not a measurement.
{"formula": "Sr2RhPd3Sb4", "space_group": "P-4m2", "property": "plasma frequency and Fermi velocity", "method": {"name": "r²SCAN", "program": "The DFT code and BoltzTraP2 26.3.1", "known_error": "In our tests on 28 metals, its plasma frequencies missed the measured ones by 13% in the median and were mostly too high, most of all in the magnets Fe and FeSn, at 1.7 and 2.6 times the measured."}, "notes": ["BoltzTraP2 interpolated the bands from 1470 irreducible k-points. The sums over the Fermi surface are at 300 K, without spin–orbit coupling. The plasma frequency is Drude's, unscreened. All electrons are taken to have one mean free path λ, which isn't calculated. Correlations that make electrons heavier are left out."], "values": {"plasma_frequency_eV": 3.95, "rms_fermi_velocity_1e5_m_per_s": 5.23, "resistivity_times_mean_free_path_1e-16_ohm_m2": 17.7, "lowest_plasma_frequency_eV": 1.56, "highest_plasma_frequency_eV": 4.71, "resistivity_times_mean_free_path_along_best_axis_1e-16_ohm_m2": 12.6, "resistivity_times_mean_free_path_along_worst_axis_1e-16_ohm_m2": 99.0}, "structure": {"cell": {"a": 4.659, "c": 10.702}, "sites": [["Sr", "2g", 0, 0.5, 0.2439], ["Rh", "1a", 0, 0, 0], ["Pd", "1b", 0.5, 0.5, 0], ["Pd", "2g", 0, 0.5, 0.6314], ["Sb", "1c", 0.5, 0.5, 0.5], ["Sb", "1d", 0, 0, 0.5], ["Sb", "2g", 0, 0.5, 0.8794]], "relaxed_in": "r²SCAN", "starting_structure": "a calculated one from the Alexandria database"}, "ground_state": {"method": "r²SCAN", "program": "dft", "energy_above_hull_meV_per_atom": 26, "magnetic_order": "none"}, "notes_on_the_results": {"notes": ["The plasma frequency is 4.71 eV in the ab plane and 1.56 along c, with a root mean square of 3.95. On their own k-mesh, these sums have 0.51 states per eV and atom at the Fermi level.", "The resistivity times λ is 12.6 × 10⁻¹⁶ Ω m² in the ab plane and 99.0 along c, with a harmonic mean of 17.7."]}, "run_times": {"this_property": ["r²SCAN single point with band energies (10 atoms, 196 k-points, bands at 40 k-points): 30 s on 4 vCPUs (AMD EPYC).", "r²SCAN single point with band energies, 9 runs (10 atoms, 196 k-points): from 14 s (bands at 98 k-points) to 41 s (bands at 735 k-points) on 16 vCPUs (AMD EPYC), summing to 5.0 min.", "BoltzTraP2, band interpolation and Boltzmann transport, 5 runs (10 atoms, 6 bands): from 4 s (40 irreducible k-points) to 20 s (1,470 irreducible k-points) on 4 vCPUs (Intel Xeon), summing to 43 s.", "Together these used 84 vCPU-minutes."]}}